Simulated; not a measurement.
{"formula": "AgInSeS", "space_group": "Cc", "property": "point defect", "of": {"defect": "Se vacancy"}, "method": {"name": "r²SCAN+rVV10 supercell at one k-point, searched from several starting structures in PBEsol, corrected for its size, and set against HSE06's band edges", "program": "VASP 6.6.1, with our DFT code for the band edges and the permittivity, and pydefect 0.10.1 for the correction", "known_error": "Seven anion vacancies' levels were 0.6 eV from measured ones on average; formation energies were 0.5 eV off for Schottky and Frenkel pairs, nearly all in halides, and a like calculation of neutral oxygen vacancies was 0.8 eV off."}, "notes": ["Charges from +2 to −2 were calculated, in a supercell of 48 atoms whose images lie 11.1 Å apart. There, at one mean-value k-point, away from Γ, VASP relaxed 13 defect structures with PBEsol, and then, with r²SCAN+rVV10, the best at each charge that the defect held. A relaxation stops, often at its first step in the second functional, once it is predicted to gain under 4 meV more in the first or 8 meV in the second, and that gain is counted. One that runs out of steps may have up to 50 meV left. The size correction (after Kumagai and Oba) uses a static permittivity of 10.2 to 11.0 by axis.", "The remaining notes are on the crystal's structure and ground state.", "r²SCAN+rVV10 puts Cu's and Ag's filled d levels too high, so such a compound's gap is typically 0.6 to 1.1 eV too narrow, and can close."], "caution": "Some of these results are doubtful; see the notes after them.", "values": {"host_band_gap_eV": 1.22, "stable_charges": [2, 0], "transition_levels": [{"charges": "+2/0", "above_valence_band_eV": 0.23, "below_conduction_band_eV": 1.0}], "formation_energy_with_fermi_level_at_valence_band_top_eV": {"+2": 1.27, "0": 1.72, "-1": 3.06, "-2": 4.76}, "formation_energy_with_fermi_level_in_mid_gap_eV": 1.72, "growth_for_these_energies": {"favours_the_defect": "most", "chemical_potentials_from_elements_at_0_K_eV": {"Se": -0.37}, "in_equilibrium_with": ["elemental Ag", "solid AgIn₅S₈ from the Materials Project", "solid AgInSe₂ from the Materials Project"]}, "opposite_growth": {"chemical_potentials_from_elements_at_0_K_eV": {"Se": -0.05}, "in_equilibrium_with": ["solid AgIn₅S₈ from the Materials Project", "solid AgInSe₂ from the Materials Project", "solid AgSe₂ (structure by analogy)"], "adds_to_formation_energy_eV": 0.32}}, "structure": {"cell": {"a": 8.453, "b": 8.481, "c": 7.111, "beta": 126.01}, "sites": [["Ag", "4a", 0, 0.1519, 0], ["In", "4a", 0.0113, 0.3753, 0.504], ["Se", "4a", 0.1328, 0.1187, 0.746], ["S", "4a", 0.1329, 0.3884, 0.2602]], "relaxed_in": "r²SCAN+rVV10", "starting_structure": "a calculated one from the Open Quantum Materials Database"}, "ground_state": {"method": "r²SCAN+rVV10", "program": "our DFT code", "energy_above_hull_meV_per_atom": 5, "magnetic_order": "none"}, "notes_on_the_results": {"notes": ["Aligned by the mean electrostatic potential, HSE06's valence-band top lies 0.39 eV below r²SCAN+rVV10's, and its conduction-band bottom 0.23 eV above r²SCAN+rVV10's, whose gap is 0.60 eV with the supercell's settings. Unless it is said below, a deep level stays put while those edges move, so its depth changes by that edge's shift.", "The level (+2/0) takes more than one electron at once (negative U), and there the charge +1 lies at most 0.22 eV higher (as 0 with a free hole). No negative state was found to be stable in the gap (though the crossing (0/−1) lies only 0.12 eV inside the conduction band).", "At a charge of +2, its 2 nearest In (at first 2.59 Å away) move about 0.85 Å outwards, and its 2 nearest Ag (at first 2.64 to 2.70 Å away) move about 0.5 Å outwards. At a charge of 0, its 2 nearest In (at first 2.59 Å away) move about 0.5 Å inwards, and its 2 nearest Ag (at first 2.64 to 2.70 Å away) move about 0.5 Å outwards.", "At a charge of −2 it or the atoms near it can rearrange, but the best such structure that was found misses being stable by 0.60 eV where it comes nearest: one Ag atom nearby moves 1.0 Å towards the site, and then has 2 S at 2.75 to 2.82 Å, 1 Se at 2.76 Å, 1 In at 2.81 Å and 1 Ag at 2.84 Å, while one other Ag atom moves 1.0 Å towards the site.", "These energies put the crystal 5 meV per atom above its competing phases of other formulas, which is within the functional's error, so it is taken as level with them, which narrows the chemical potentials' range or fixes them.", "That near the valence-band top, and at so high a charge, (+2/0) may not lie in the gap at all, given the error of the correction for the cell's size.", "The level (+2/0) lies inside r²SCAN's own valence band, and would leave the gap if it moved with that edge to HSE06's. Only the nearest neighbours are listed, so longer bonds may be left out."]}, "run_times": {"this_property": ["Our DFT code, r²SCAN single point, 2 runs (8 atoms): 11 s (48 k-points) and 23 s (200 k-points) on 4 vCPUs (AMD EPYC).", "Our DFT code, r²SCAN single point with band energies (8 atoms, 120 k-points, bands at 172 k-points): 20 s on 16 vCPUs (AMD EPYC).", "Our DFT code, r²SCAN single point with band energies, 2 runs (8 atoms): 12 s (100 k-points, bands at 4 k-points) and 19 s (120 k-points, bands at 5 k-points) on 4 vCPUs (AMD EPYC).", "Our DFT code, HSE06 single point with band energies (8 atoms, 75 k-points, bands at 1 k-point): 78 s on 16 vCPUs (AMD EPYC).", "Our DFT code, r²SCAN DFPT Γ-point phonons, permittivity and Born charges with their ground state (8 atoms, 200 k-points, further k-points of its own for the field's response): 2.6 min on 16 vCPUs (AMD EPYC).", "pydefect, finite-size charge corrections, 16 runs: 2 to 4 s each on 4 vCPUs, summing to 37 s.", "Its runs, timed or not, include those on the perfect crystal, and any on an element, but not those behind its hull of competing phases."]}}